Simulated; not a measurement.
{"formula": "NaLiZnS2", "space_group": "P3m1", "property": "band gap", "method": {"name": "HSE06, without phonons or spin–orbit coupling, but for the values that name the coupling", "program": "dft", "known_error": "In our tests on 150 semiconductors to which it gave 1 to 4 eV, HSE06 missed the measured gap by 0.3 eV on average, and was up to about 1 eV too narrow in ionic ones."}, "structure": {"cell": {"a": 3.944, "c": 6.753}, "sites": [["Na", "1a", 0, 0, 0], ["Li", "1b", "1/3", "2/3", 0.3314], ["Zn", "1c", "2/3", "1/3", 0.5883], ["S", "1b", "1/3", "2/3", 0.7103], ["S", "1c", "2/3", "1/3", 0.2469]], "relaxed_in": "r²SCAN", "starting_structure": "a calculated one from the Materials Project"}, "values": {"band_gap_eV": 3.07, "gap_type": "direct", "valence_top_at": "Γ", "conduction_bottom_at": "Γ", "least_direct_gap_eV": 3.07, "band_gap_with_spin_orbit_eV": 3.05}, "measured": ["Measured on NaLiZnS2 (alloy, P-3m1): band gap 3.41 eV (UV-Vis transmission)."], "ground_state": {"method": "r²SCAN", "program": "dft", "energy_above_hull_meV_per_atom": 0, "band_gap_eV": 2.47, "magnetic_order": "none"}, "notes_on_the_results": {"notes": ["The gap with spin–orbit coupling is HSE06's, less the 0.02 eV that the coupling takes from the gap in r²SCAN on this structure."]}, "run_times": {"this_property": ["HSE06 single point (5 atoms, 144 k-points): 9 s on 16 vCPUs (AMD EPYC).", "r²SCAN+SOC single point with band energies (5 atoms, 144 k-points, with a search for the band edges over many further k-points): 10 s on 16 vCPUs (Intel Xeon).", "Together these used 5.1 vCPU-minutes.", "Of these, the runs added for a study of the band edges with spin–orbit coupling (methods run: r²SCAN+SOC) used 2.7 vCPU-minutes.", "A calculation may also rest on runs that weren't added for it."]}}